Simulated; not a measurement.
{"formula": "HfZn3", "space_group": "R-3m", "property": "Bader charges", "method": {"name": "r²SCAN, with Bader's analysis of the density", "program": "our DFT code", "known_error": "In our tests on over 100 crystals, our DFT code's and VASP's mean charges of an element differed by 0.01 e in the median, and by about 0.3 e at most, in perchlorates, where our DFT code's match a calculation with all the electrons."}, "notes": ["A Bader charge is not an oxidation state: in a salt it's usually smaller, and in an alloy it also counts how the atoms share the space.", "Our own script averages the atoms' charges, and gives any maximum of the density on a bond between two like atoms of a non-metal or metalloid to those atoms.", "Electrons between the atoms, as in an electride, count as an atom's unless the density has a maximum there.", "The values leave out spin–orbit coupling."], "caution": "The crystal's structure or ground state is in some doubt; see the notes after the results.", "values": {"mean_charges_e": {"Hf": 1.39, "Zn": -0.46}, "mean_basin_volumes_Å3": {"Hf": 14.9, "Zn": 16.0}}, "structure": {"cell": {"a": 5.708, "c": 20.098}, "sites": [["Hf", "3a", 0, 0, 0], ["Hf", "6c", 0, 0, 0.218], ["Zn", "9e", 0.5, 0, 0], ["Zn", "18h", 0.1583, 0.8417, 0.5562]], "relaxed_in": "r²SCAN", "starting_structure": "a calculated one from the Alexandria database"}, "ground_state": {"method": "r²SCAN", "program": "our DFT code", "energy_above_hull_meV_per_atom": 17, "magnetic_order": "none"}, "notes_on_the_results": {"notes": ["The remaining notes are on the crystal's structure and ground state.", "Another structure of this formula, one from the Materials Project in space group P6_3/mmc, lies 9 meV per atom below the crystal."]}, "run_times": {"this_property": ["Our DFT code, r²SCAN single point with Bader charges (12 atoms, 675 k-points): 20 s on 16 vCPUs (Intel Xeon)."]}}